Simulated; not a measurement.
{"film": "amorphous In–Ga oxide (In:Ga = 1:1)", "defect": "one added H", "method": "Plane-wave PAW DFT in VASP 6.6.1, with the potentials In_d, Ga_d_GW, Zn, O and H, at 450 eV, in a periodic amorphous cell of about 72 metal atoms, made self-consistent at the one k-point (¼, ¼, ¼). Each run begins with a rough one in PBEsol, which in a charged cell gives a BRMIX warning, as it starts from neutral atoms. Every run is a single point at a structure that r²SCAN relaxed in our DFT code, in a cell that a learned potential had quenched. A defect's structure is a minimum from a search about one site. It needn't be the lowest there, nor its charge the stable one. The cell has one defect for about 100 O, and a uniform background cancels any charge. Its O are matched to the perfect film's by the least movement, which also names any vacant site, and a distance from the defect is from the nearest of that site and its H. r²SCAN and LAK are meta-GGAs, and HSE06 is a screened hybrid. A shift is a core electron's binding energy, as XPS sees it, less its element's mean in the perfect cell. An initial-state shift has no hole, and is that of the depth of r²SCAN's 1s level, for the metals too. A shift with the hole comes from the cost in total energy of taking an electron from one atom's O 1s, In 3d, Ga 2p or Zn 2p shell and out of the cell, while the valence electrons relax, without spin, and the atoms and the other core electrons are held. That cost less the 1s level's depth is set against its mean over eight O, or two atoms of that metal, drawn at random from the perfect cell, and the difference is added to the initial-state shift. A defect's cell is aligned with the perfect one on the levels of the half of the atoms that lie furthest from the defect. The atoms described are any hydroxyl's O, the nearest metal to any H on metal and, where electrons are trapped, the nearby metal or pair of metals whose spheres gain most s electrons in r²SCAN. Beside an H, those must also match the metals that hold the electrons in our DFT code. If that leaves no O or no metal, the most changed one is added, which is that within 4 Å whose 1s level the defect moves most, up or down. In, Ga and Zn count as bonded to O within 2.65, 2.35 and 2.5 Å, and to H within 2.45, 2.2 and 2.25, and H to O within 1.3.", "film's_making": "The film is modelled by 8 cubic, periodic and stoichiometric cells of 180 atoms, with no surface and no hydrogen of their own. A learned potential cooled each from a melt, at 10 K/ps from 1,900 to 700 K, at no pressure. r²SCAN relaxed the cells to zero pressure, though a cube keeps a shear stress of about 1 GPa, and aged them: it put a vacancy (neutral, and +2) or a proton at each O, or a hydride beside each metal atom, relaxed, undid that and relaxed again, and kept any form that was over 0.04 eV lower with no O–O or metal–metal bond. A wider search can still find lower ones. A sputtered or ALD film isn't made so, and its structure may differ.", "known_errors": "An initial-state shift can have the wrong sign beside a defect: in our first 450 or so defects, r²SCAN's hole added 0.4 to 1.0 eV at a hydroxyl, and took 0.3 to 1.0 eV from a metal with trapped electrons, 0.2 ± 0.1 from a hydride's metal and 0.1 ± 0.2 from an O beside a vacancy. Beside a charged defect that was alone, with no free carriers, the shifts would be roughly 0.2 eV higher for each positive charge and lower for each negative one, which can be 100% of them, and that isn't added. The few drawn atoms leave the zero of the shifts with a hole unsure by about 0.04 eV, or 8% of a shift of 0.5 eV. In five defects' cells, a cutoff of 600 eV or four k-points moved r²SCAN's shifts by at most 0.01 eV, or 2% of their mean size. Between gases, such shifts were within about 5% of those of PySCF with all electrons, though each metal had only two or three gases. No larger cell was tried, and no second code has repeated a film.", "lab_check": "Against hydroxyls' measured O 1s shifts in eight crystalline hydroxides and oxyhydroxides, r²SCAN's were 14% (0.16 eV) off on average, mostly too small, which passes our bar of 25%. LAK's and HSE06's were 12% off. In amorphous InGaZnO₄, ZnGa₂O₄ and ZnAl₂O₄, seven separations of O 1s from a metal's line, less the same in that metal's own oxide, were 92% (0.23 eV) off in r²SCAN, which misses that bar, though the sources themselves scatter by 0.1 to 0.3 eV. The shifts of metal–metal bonds in GaSe and InSe had the right sign and were 33% too small, but are too few for a test. No shift at a vacancy or a hydride was checked.", "series": "XPS shifts: added H atoms in amorphous In–Ga oxide (In:Ga = 1:1)", "cell": {"name": "cell 8, site 135", "atoms_with_no_defect": "In36 Ga36 O108", "side_Å": 13.16, "film's_density_g/cm³": 6.02}, "charge": "+1", "hydrogen_is": "a hydroxyl", "atoms_within_4_Å_of_the_defect_or_described_below,_by_their_numbers_in_this_cell,_xyz_in_Å": "H 180: 0.00 0.00 0.00; O 106: 0.91 0.45 0.03; O 171: -1.25 -0.86 -0.39; Ga 64: 1.89 -0.35 -1.35; Ga 49: 1.30 0.97 1.79; Ga 62: -0.51 -2.05 -1.63; O 167: 1.36 -2.08 -1.32; Ga 53: -1.73 -1.91 1.18; In 2: -2.53 0.61 -1.22; O 112: -1.97 2.08 0.47; O 144: -0.08 -2.19 1.91; O 76: -0.02 0.46 2.89; O 177: -1.06 1.50 -2.53; O 122: 1.54 0.54 -2.93; O 121: -2.70 -0.56 2.02; O 86: 0.70 3.30 -0.90; In 10: -1.93 1.40 2.65; O 100: -0.83 -3.50 -0.58; Ga 71: -1.01 3.51 -0.23; O 93: 1.51 2.80 1.87; O 99: 3.02 0.39 2.11; O 128: 3.62 0.16 -1.08; In 11: 0.83 -3.71 0.81; In 27: 0.74 2.55 -2.87; O 73: -0.85 -1.77 -3.39", "atoms": [{"line": "O 1s of atom 106", "is": "a hydroxyl's O", "neighbours_(and_how_many_O_each_metal_has)": "Ga at 1.87 Å (4 O), Ga at 1.88 Å (4 O); H at 1.014 Å", "from_the_defect_Å": 1.01, "in_the_perfect_film": "Ga at 1.77 Å (4 O), Ga at 1.79 Å (4 O)", "moved_from_there_Å": 0.39, "initial-state_shift_in_r²SCAN_eV": 1.25, "of_which_the_change_from_the_perfect_film_eV": 1.94, "shift_with_the_hole_eV": {"r²SCAN": 2.05, "LAK": 2.18, "HSE06": 2.08}}, {"line": "Ga 2p of atom 64", "is": "the most changed metal within 4 Å", "neighbours": "O at 1.81, 1.83, 1.85 and 1.87 Å; nearest metal Ga at 2.95 Å", "from_the_defect_Å": 2.35, "in_the_perfect_film": "O at 1.77, 1.83, 1.88 and 1.88 Å; nearest metal Ga at 2.93 Å", "moved_from_there_Å": 0.15, "initial-state_shift_in_r²SCAN_eV": 0.62, "of_which_the_change_from_the_perfect_film_eV": 0.69, "shift_with_the_hole_eV": {"r²SCAN": 0.72, "LAK": 0.71, "HSE06": 0.76}}], "other_atoms_within_4_Å": {"columns": "the atom (and its neighbours), its distance from the defect in Å, its initial-state shift in r²SCAN, and the change in that from the perfect film, in eV", "rows": ["O 171 (InGa2) 1.57 0.59 0.57", "Ga 49 (4 O) 2.41 0.20 0.62", "Ga 62 (4 O) 2.67 0.19 0.27", "O 167 (InGa2) 2.82 0.67 0.23", "Ga 53 (4 O) 2.84 -0.14 0.24", "In 2 (6 O) 2.87 0.34 0.13", "O 112 (In3Ga) 2.90 0.37 0.01", "O 144 (In2Ga) 2.90 -0.39 0.08", "O 76 (In2Ga) 2.93 0.02 0.15", "O 177 (In3) 3.13 -0.24 0.05", "O 122 (InGa2) 3.35 0.60 0.25", "O 121 (InGa2) 3.42 0.03 0.06", "O 86 (InGa2) 3.49 0.49 0.13", "In 10 (6 O) 3.57 -0.36 0.02", "O 100 (In2Ga) 3.65 -0.07 0.21", "Ga 71 (4 O) 3.66 0.12 0.03", "O 93 (InGa2) 3.69 0.24 0.27", "O 99 (InGa2) 3.71 0.52 0.22", "O 128 (In2Ga2) 3.78 1.09 0.25", "In 11 (5 O) 3.89 -0.33 0.09", "In 27 (5 O) 3.91 0.38 0.11", "O 73 (In2Ga) 3.92 0.31 0.10"]}, "initial-state_shifts_in_r²SCAN_of_the_cell's_107_O_other_than_a_hydroxyl's": {"mean_change_from_the_perfect_film_of_the_14_within_4_Å_eV": 0.18, "greatest_eV": {"here": 1.09, "at_the_same_sites_in_the_perfect_film": 0.9}, "number_over_+0.8_eV": {"here": 3, "at_the_same_sites_in_the_perfect_film": 3}}, "rough_addition_to_the_shifts_beside_the_defect_if_it_were_alone,_with_no_background_or_free_carriers,_as_a_point_charge_in_the_film's_calculated_static_permittivity_eV": 0.2, "mean_seconds_for_one_hole_on_16_vCPUs,_with_the_last_two_starting_from_r²SCAN's_orbitals": {"the start in PBEsol": 248, "r²SCAN": 392, "LAK": 520, "HSE06": 2540}, "run_times": ["r²SCAN ground state, with core levels and field gradients, in VASP, 2 runs (180 to 181 atoms): 588 to 702 s each on 16 vCPUs (AMD EPYC, Intel Xeon).", "single points with a core hole in r²SCAN, then LAK, then HSE06, in VASP, 2 runs (181 atoms): 3,609 to 3,791 s each on 16 vCPUs (AMD EPYC, Intel Xeon).", "LAK ground state, with core levels and field gradients, in VASP (181 atoms): 841 s on 16 vCPUs (Intel Xeon).", "HSE06 ground state, with core levels and field gradients, in VASP (181 atoms): 3,594 s on 16 vCPUs (AMD EPYC)."]}